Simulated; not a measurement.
{"material": "amorphous Sc₂O₃ on Si", "family": "amorphous insulators on silicon, germanium and other cubic channels", "design": {"channel": "Si", "host": "Sc", "guest": null, "share": 0.2, "nitrogen": 0}, "what": "one periodic stack of amorphous Sc₂O₃ and Si(001), with two interfaces", "formula": "Sc46O85Si88", "method": "A stack is periodic, with two abrupt interfaces on Si(001), and has no native oxide, interlayer, hydrogen or fixed charge. The insulator has just enough extra anions to take the electrons of the faces' cut bonds. The insulator was melted and quenched between the faces by the learned potential PET-MAD, with every mass set to 25 u, under restraints that keep the channel whole, its back bonds free of anions, the anions apart and the film unpolarised. Then r²SCAN relaxed it for up to about eight steps at one k-point, with the channel's inner planes held, and lined up the two sides by the potentials at their atoms. The insulator's edges are medians over 6 cells of the glass alone, which PET-MAD quenched and r²SCAN relaxed. They are from PBE0 with 1/ε∞ of exact exchange, in one snapshot of PET-MAD's zero-point and 300 K vibrations. The channel's edges are HSE06's at r²SCAN's lattice, with the valence edge raised as spin–orbit coupling raises r²SCAN's. The code is our DFT code, but for the channel's lattice and spin–orbit shift and the glass's ε∞, which are VASP's.", "check_against_measurements": {"summary": "This method failed its check, against internal photoemission from one group on 12 channels and photoemission from seven groups on silicon. Between channels, a change in the insulator's conduction edge over the channel's valence edge was 0.68 eV off (root mean square), where 0.5 was allowed and predicting no change gives 0.70. A change of insulator was 0.69 eV off for electrons, against 0.64, and 0.87 for holes, against 0.92. Without silica, both were about twice as far off as predicting no change. Against internal photoemission, the conduction edges of insulators other than silica lay 0.5 eV too low on silicon, on average, and 0.5 eV too high on germanium. Barriers for holes were 0.7 eV too high on average, and Al₂O₃'s and HfO₂'s on silicon 0.9 to 2.3 eV too high. Nine of the alloy channels weren't compared, SiGe among them. The channel's gap, which the barrier for electrons subtracts, is unchecked, as are the density, the permittivity and the bonds.", "properties": {}}, "caveats": ["The potential feels no long-range field, and it sets where the ions near the interface end up, and so the interface's dipole. Melting eight pairs again in r²SCAN moved their mean barriers by up to 0.7 eV, and the standard errors leave that out.", "A stack has a gap if r²SCAN gives it over 0.3 eV at its one k-point. The others are averaged in, and the mean is unsound if they are the majority.", "By our own rule, a cell is partly crystallised if its cations' strongest Bragg peak is over half a perfect crystal's. Glassy ones have 0.15 to 0.4 of it, and some lie between.", "The hybrid's gaps of these glasses can miss those of real films by about 2 eV either way. Silica's is 9.9 eV against a measured 8.9 (Afanas'ev and Stesmans, 2000)."], "against_photoemission": "In this design's mean, the insulator's conduction edge over the channel's valence edge is 0.60 eV below one group's measured value, and the barrier for holes is 0.72 eV above what follows from that group's gap of the insulator.", "this_stack": {"electron_barrier_ev": 1.215, "hole_barrier_ev": 3.445, "r2scan_gap_at_one_k_point_ev": 1.23}, "mean_of_all_stacks": {"electron_barrier_ev": 1.386, "hole_barrier_ev": 3.274, "percent_with_a_gap": 100.0}, "partly_crystallised": false, "strongest_bragg_peak_of_the_cations": 0.309, "mean_atom_of_the_channel_faces": {"bonds_to_insulator_anions": 2.0, "bonds_to_insulator_cations": 0.0, "bonds_along_the_face": 0.0, "share_with_under_four_bonds": 0.0}, "largest_force_left_ev_angstrom": 0.054, "quench_ps": 13.8, "structure_from_learned_potential": {"lattice_angstrom": [[10.88, 0.0, 0.0], [0.0, 10.88, 0.0], [0.0, 0.0, 29.781]], "sites_fractional": [["Si", 0.0324, 0.0176, 0.466], ["Si", 0.222, 0.2458, 0.4615], ["Si", 0.9781, 0.4935, 0.4551], ["Si", 0.272, 0.7796, 0.4543], ["Si", 0.4874, 0.9735, 0.4576], ["Si", 0.7688, 0.2851, 0.4641], ["Si", 0.5292, 0.5378, 0.4643], ["Si", 0.7456, 0.734, 0.4482], ["Si", 0.1205, 0.378, 0.4114], ["Si", 0.3767, 0.1323, 0.4182], ["Si", 0.1268, 0.8852, 0.4115], ["Si", 0.3813, 0.6285, 0.414], ["Si", 0.625, 0.3839, 0.4163], ["Si", 0.8751, 0.1258, 0.4209], ["Si", 0.6247, 0.875, 0.4085], ["Si", 0.8772, 0.6217, 0.4046], ["Si", 0.9958, 0.2469, 0.3677], ["Si", 0.2551, 0.0089, 0.3669], ["Si", 0.0051, 0.7554, 0.3651], ["Si", 0.2527, 0.502, 0.3675], ["Si", 0.501, 0.2534, 0.3694], ["Si", 0.7549, 0.0058, 0.3681], ["Si", 0.4998, 0.7489, 0.3644], ["Si", 0.7464, 0.4956, 0.3642], ["Si", 0.125, 0.125, 0.3197], ["Si", 0.375, 0.375, 0.3197], ["Si", 0.125, 0.625, 0.3197], ["Si", 0.375, 0.875, 0.3197], ["Si", 0.625, 0.125, 0.3197], ["Si", 0.875, 0.375, 0.3197], ["Si", 0.625, 0.625, 0.3197], ["Si", 0.875, 0.875, 0.3197], ["Si", 0.0, 0.0, 0.274], ["Si", 0.25, 0.25, 0.274], ["Si", 0.0, 0.5, 0.274], ["Si", 0.25, 0.75, 0.274], ["Si", 0.5, 0.0, 0.274], ["Si", 0.75, 0.25, 0.274], ["Si", 0.5, 0.5, 0.274], ["Si", 0.75, 0.75, 0.274], ["Si", 0.125, 0.375, 0.2283], ["Si", 0.375, 0.125, 0.2283], ["Si", 0.125, 0.875, 0.2283], ["Si", 0.375, 0.625, 0.2283], ["Si", 0.625, 0.375, 0.2283], ["Si", 0.875, 0.125, 0.2283], ["Si", 0.625, 0.875, 0.2283], ["Si", 0.875, 0.625, 0.2283], ["Si", 0.0, 0.25, 0.1827], ["Si", 0.25, 0.0, 0.1827], ["Si", 0.0, 0.75, 0.1827], ["Si", 0.25, 0.5, 0.1827], ["Si", 0.5, 0.25, 0.1827], ["Si", 0.75, 0.0, 0.1827], ["Si", 0.5, 0.75, 0.1827], ["Si", 0.75, 0.5, 0.1827], ["Si", 0.125, 0.125, 0.137], ["Si", 0.375, 0.375, 0.137], ["Si", 0.125, 0.625, 0.137], ["Si", 0.375, 0.875, 0.137], ["Si", 0.625, 0.125, 0.137], ["Si", 0.875, 0.375, 0.137], ["Si", 0.625, 0.625, 0.137], ["Si", 0.875, 0.875, 0.137], ["Si", 0.9998, 0.9979, 0.0897], ["Si", 0.2533, 0.2488, 0.0894], ["Si", 0.0001, 0.5009, 0.0903], ["Si", 0.2504, 0.7525, 0.0894], ["Si", 0.4953, 0.001, 0.0904], ["Si", 0.7515, 0.2527, 0.0907], ["Si", 0.5017, 0.4973, 0.0902], ["Si", 0.756, 0.7519, 0.091], ["Si", 0.126, 0.3752, 0.0446], ["Si", 0.3749, 0.1234, 0.0405], ["Si", 0.1253, 0.8769, 0.0412], ["Si", 0.3817, 0.6283, 0.0448], ["Si", 0.6284, 0.3743, 0.0428], ["Si", 0.8805, 0.1322, 0.0449], ["Si", 0.6276, 0.8782, 0.0475], ["Si", 0.8891, 0.6363, 0.0432], ["Si", 0.0207, 0.2383, 0.9958], ["Si", 0.2229, 0.0216, 0.9938], ["Si", 0.0409, 0.7288, 0.9892], ["Si", 0.2441, 0.5113, 0.0014], ["Si", 0.5258, 0.2256, 0.9953], ["Si", 0.735, 0.0218, 0.0038], ["Si", 0.5299, 0.7359, 0.9997], ["Si", 0.739, 0.5306, 0.0037], ["O", 0.3858, 0.9943, 0.6815], ["O", 0.6788, 0.6113, 0.6544], ["O", 0.527, 0.7857, 0.6931], ["O", 0.6405, 0.6445, 0.4761], ["O", 0.4594, 0.4422, 0.6098], ["O", 0.7129, 0.5568, 0.5692], ["Sc", 0.379, 0.3749, 0.5521], ["O", 0.9371, 0.7012, 0.6692], ["O", 0.6309, 0.9522, 0.8647], ["O", 0.4939, 0.7909, 0.9514], ["Sc", 0.0592, 0.2653, 0.7488], ["O", 0.1834, 0.6781, 0.6883], ["O", 0.4487, 0.2076, 0.5572], ["O", 0.4694, 0.4952, 0.5116], ["O", 0.4897, 0.5135, 0.7838], ["O", 0.0115, 0.7661, 0.9373], ["O", 0.8356, 0.7779, 0.4893], ["Sc", 0.0428, 0.2168, 0.8916], ["O", 0.5631, 0.0392, 0.6129], ["Sc", 0.0742, 0.4074, 0.5473], ["O", 0.5997, 0.9462, 0.774], ["O", 0.6651, 0.1814, 0.7993], ["O", 0.0238, 0.9649, 0.6274], ["O", 0.3542, 0.2394, 0.6506], ["Sc", 0.3779, 0.3337, 0.8975], ["O", 0.1554, 0.6251, 0.9788], ["O", 0.0568, 0.89, 0.7161], ["Sc", 0.7858, 0.9904, 0.8973], ["O", 0.3225, 0.7418, 0.8771], ["Sc", 0.9896, 0.7296, 0.8713], ["O", 0.9057, 0.4637, 0.6793], ["Sc", 0.7897, 0.2805, 0.8354], ["O", 0.4277, 0.5277, 0.6917], ["O", 0.7984, 0.959, 0.9608], ["Sc", 0.3294, 0.1467, 0.7124], ["Sc", 0.3275, 0.4496, 0.7439], ["O", 0.652, 0.4207, 0.7076], ["O", 0.2151, 0.4282, 0.594], ["O", 0.8628, 0.8638, 0.8604], ["O", 0.7391, 0.6963, 0.759], ["Sc", 0.594, 0.6154, 0.712], ["O", 0.5697, 0.7053, 0.8424], ["Sc", 0.513, 0.0703, 0.8233], ["O", 0.4713, 0.2683, 0.9481], ["O", 0.9891, 0.6794, 0.7586], ["O", 0.3851, 0.6838, 0.6103], ["Sc", 0.7421, 0.0701, 0.7462], ["O", 0.9857, 0.2467, 0.5456], ["Sc", 0.7237, 0.0921, 0.64], ["Sc", 0.5628, 0.5965, 0.6033], ["Sc", 0.1713, 0.2855, 0.6406], ["O", 0.222, 0.3208, 0.7814], ["O", 0.0162, 0.9559, 0.5166], ["Sc", 0.0422, 0.5513, 0.7073], ["O", 0.3393, 0.7891, 0.7714], ["O", 0.1998, 0.3076, 0.8715], ["Sc", 0.711, 0.8318, 0.8118], ["O", 0.4336, 0.2995, 0.7289], ["Sc", 0.879, 0.8101, 0.7229], ["O", 0.2585, 0.9498, 0.9486], ["Sc", 0.2987, 0.7729, 0.5602], ["Sc", 0.826, 0.2977, 0.5747], ["Sc", 0.0151, 0.7491, 0.5288], ["Sc", 0.9895, 0.0577, 0.6831], ["Sc", 0.2585, 0.5948, 0.91], ["O", 0.2954, 0.4561, 0.9537], ["O", 0.4283, 0.2263, 0.8454], ["Sc", 0.0785, 0.7975, 0.6461], ["O", 0.2035, 0.7395, 0.5007], ["Sc", 0.4477, 0.9015, 0.7362], ["O", 0.1035, 0.5702, 0.8769], ["Sc", 0.6143, 0.1192, 0.5481], ["Sc", 0.3798, 0.6535, 0.8155], ["Sc", 0.1247, 0.4435, 0.8247], ["Sc", 0.4888, 0.8655, 0.6303], ["Sc", 0.2962, 0.5531, 0.6457], ["O", 0.8567, 0.6048, 0.8513], ["O", 0.9746, 0.295, 0.9477], ["O", 0.4082, 0.5071, 0.8719], ["O", 0.1793, 0.1502, 0.5957], ["Sc", 0.8059, 0.315, 0.684], ["O", 0.1337, 0.1275, 0.4733], ["O", 0.1865, 0.4298, 0.6918], ["O", 0.9599, 0.3528, 0.8537], ["O", 0.1013, 0.8371, 0.8304], ["Sc", 0.2535, 0.1679, 0.8212], ["O", 0.2383, 0.3288, 0.5071], ["Sc", 0.2305, 0.9154, 0.8839], ["O", 0.3484, 0.9235, 0.5883], ["O", 0.9174, 0.1972, 0.6423], ["Sc", 0.8471, 0.5831, 0.6223], ["O", 0.5938, 0.7793, 0.5826], ["O", 0.0015, 0.4412, 0.7692], ["O", 0.2299, 0.573, 0.7873], ["O", 0.1432, 0.1718, 0.6974], ["O", 0.8763, 0.3905, 0.4717], ["O", 0.6899, 0.2892, 0.6264], ["O", 0.634, 0.1226, 0.9846], ["O", 0.1353, 0.7389, 0.5847], ["Sc", 0.8736, 0.4654, 0.9009], ["O", 0.8902, 0.7265, 0.5763], ["Sc", 0.9921, 0.9919, 0.8219], ["O", 0.3818, 0.872, 0.4747], ["Sc", 0.494, 0.8327, 0.8881], ["O", 0.8141, 0.5011, 0.9589], ["O", 0.3893, 0.9725, 0.8619], ["O", 0.9367, 0.4458, 0.5888], ["O", 0.7155, 0.26, 0.5148], ["O", 0.8102, 0.9763, 0.6889], ["Sc", 0.1573, 0.767, 0.7561], ["Sc", 0.5983, 0.5148, 0.8433], ["Sc", 0.8568, 0.56, 0.7856], ["O", 0.8499, 0.9337, 0.7779], ["O", 0.6511, 0.1803, 0.7032], ["O", 0.8821, 0.1225, 0.8649], ["O", 0.5695, 0.0109, 0.5001], ["O", 0.7227, 0.4297, 0.7966], ["O", 0.3704, 0.0703, 0.774], ["O", 0.8875, 0.1997, 0.7342], ["Sc", 0.7302, 0.7224, 0.544], ["O", 0.0272, 0.5547, 0.5023], ["O", 0.1227, 0.1326, 0.9788], ["Sc", 0.0061, 0.081, 0.5742], ["O", 0.7127, 0.3913, 0.8804], ["Sc", 0.5942, 0.3253, 0.7592], ["O", 0.7913, 0.0968, 0.5763], ["Sc", 0.5221, 0.3409, 0.6622], ["Sc", 0.3601, 0.1015, 0.6031], ["O", 0.1326, 0.0649, 0.8694], ["O", 0.6286, 0.6257, 0.9901], ["O", 0.0832, 0.1232, 0.7891]]}, "structure_after_r2scan": {"lattice_angstrom": [[10.88, 0.0, 0.0], [0.0, 10.88, 0.0], [0.0, 0.0, 29.781]], "sites_fractional": [["Si", 0.0279, 0.0128, 0.4646], ["Si", 0.2166, 0.2397, 0.4605], ["Si", 0.9725, 0.4878, 0.4553], ["Si", 0.266, 0.7765, 0.4536], ["Si", 0.4818, 0.9697, 0.456], ["Si", 0.7656, 0.2793, 0.4638], ["Si", 0.5221, 0.534, 0.4656], ["Si", 0.7391, 0.73, 0.4482], ["Si", 0.1169, 0.3754, 0.4116], ["Si", 0.3737, 0.1306, 0.4177], ["Si", 0.1228, 0.8819, 0.4107], ["Si", 0.3764, 0.6248, 0.4146], ["Si", 0.6213, 0.3815, 0.4174], ["Si", 0.8719, 0.1224, 0.4208], ["Si", 0.6217, 0.8729, 0.4082], ["Si", 0.8731, 0.6191, 0.4052], ["Si", 0.9934, 0.2446, 0.3675], ["Si", 0.2529, 0.0066, 0.3665], ["Si", 0.0018, 0.7521, 0.3649], ["Si", 0.25, 0.4991, 0.3674], ["Si", 0.4995, 0.2519, 0.369], ["Si", 0.7528, 0.0033, 0.3676], ["Si", 0.4971, 0.7454, 0.3646], ["Si", 0.7435, 0.4929, 0.3643], ["Si", 0.125, 0.125, 0.3197], ["Si", 0.375, 0.375, 0.3197], ["Si", 0.125, 0.625, 0.3197], ["Si", 0.375, 0.875, 0.3197], ["Si", 0.625, 0.125, 0.3197], ["Si", 0.875, 0.375, 0.3197], ["Si", 0.625, 0.625, 0.3197], ["Si", 0.875, 0.875, 0.3197], ["Si", 0.0, 0.0, 0.274], ["Si", 0.25, 0.25, 0.274], ["Si", 0.0, 0.5, 0.274], ["Si", 0.25, 0.75, 0.274], ["Si", 0.5, 0.0, 0.274], ["Si", 0.75, 0.25, 0.274], ["Si", 0.5, 0.5, 0.274], ["Si", 0.75, 0.75, 0.274], ["Si", 0.125, 0.375, 0.2283], ["Si", 0.375, 0.125, 0.2283], ["Si", 0.125, 0.875, 0.2283], ["Si", 0.375, 0.625, 0.2283], ["Si", 0.625, 0.375, 0.2283], ["Si", 0.875, 0.125, 0.2283], ["Si", 0.625, 0.875, 0.2283], ["Si", 0.875, 0.625, 0.2283], ["Si", 0.0, 0.25, 0.1827], ["Si", 0.25, 0.0, 0.1827], ["Si", 0.0, 0.75, 0.1827], ["Si", 0.25, 0.5, 0.1827], ["Si", 0.5, 0.25, 0.1827], ["Si", 0.75, 0.0, 0.1827], ["Si", 0.5, 0.75, 0.1827], ["Si", 0.75, 0.5, 0.1827], ["Si", 0.125, 0.125, 0.137], ["Si", 0.375, 0.375, 0.137], ["Si", 0.125, 0.625, 0.137], ["Si", 0.375, 0.875, 0.137], ["Si", 0.625, 0.125, 0.137], ["Si", 0.875, 0.375, 0.137], ["Si", 0.625, 0.625, 0.137], ["Si", 0.875, 0.875, 0.137], ["Si", 0.0001, 0.9965, 0.0899], ["Si", 0.2529, 0.2476, 0.0897], ["Si", 0.9987, 0.502, 0.0903], ["Si", 0.2508, 0.7509, 0.0893], ["Si", 0.495, 0.0002, 0.0904], ["Si", 0.7512, 0.2524, 0.0905], ["Si", 0.5034, 0.4954, 0.09], ["Si", 0.7564, 0.7513, 0.0906], ["Si", 0.1206, 0.3709, 0.0454], ["Si", 0.3741, 0.1233, 0.0404], ["Si", 0.1256, 0.8756, 0.0409], ["Si", 0.3802, 0.6238, 0.0448], ["Si", 0.6293, 0.3727, 0.0413], ["Si", 0.878, 0.128, 0.0452], ["Si", 0.6245, 0.8745, 0.0473], ["Si", 0.8892, 0.6365, 0.0417], ["Si", 0.0158, 0.2341, 0.9965], ["Si", 0.2212, 0.0223, 0.9946], ["Si", 0.0457, 0.7275, 0.988], ["Si", 0.2416, 0.503, 0.0034], ["Si", 0.5273, 0.2207, 0.9955], ["Si", 0.7341, 0.0161, 0.0042], ["Si", 0.5264, 0.7315, 0.9999], ["Si", 0.7387, 0.5308, 0.0026], ["O", 0.3747, 0.9718, 0.6822], ["O", 0.6621, 0.5842, 0.6518], ["O", 0.5201, 0.7676, 0.6929], ["O", 0.6326, 0.6418, 0.4763], ["O", 0.4481, 0.4238, 0.6119], ["O", 0.7068, 0.5437, 0.5666], ["Sc", 0.3697, 0.3634, 0.5523], ["O", 0.9226, 0.6816, 0.6689], ["O", 0.617, 0.932, 0.864], ["O", 0.4866, 0.7847, 0.9513], ["Sc", 0.0458, 0.2414, 0.7499], ["O", 0.1691, 0.6571, 0.6871], ["O", 0.4389, 0.1958, 0.5567], ["O", 0.4642, 0.4946, 0.5145], ["O", 0.4774, 0.4818, 0.787], ["O", 0.0319, 0.7654, 0.934], ["O", 0.8282, 0.7712, 0.4902], ["Sc", 0.0317, 0.1916, 0.8941], ["O", 0.5523, 0.0213, 0.611], ["Sc", 0.065, 0.3947, 0.547], ["O", 0.5867, 0.926, 0.774], ["O", 0.6493, 0.1646, 0.7984], ["O", 0.0129, 0.9465, 0.6269], ["O", 0.3439, 0.2165, 0.6503], ["Sc", 0.366, 0.3136, 0.899], ["O", 0.1553, 0.6177, 0.9793], ["O", 0.0439, 0.8689, 0.7161], ["Sc", 0.7723, 0.967, 0.8979], ["O", 0.3094, 0.7208, 0.8776], ["Sc", 0.9808, 0.7071, 0.8708], ["O", 0.8914, 0.4439, 0.6797], ["Sc", 0.7775, 0.2587, 0.8362], ["O", 0.4129, 0.5133, 0.6954], ["O", 0.7997, 0.9514, 0.9614], ["Sc", 0.317, 0.1241, 0.7122], ["Sc", 0.3123, 0.4256, 0.7447], ["O", 0.6383, 0.3976, 0.7088], ["O", 0.2055, 0.4106, 0.5945], ["O", 0.8489, 0.8382, 0.8612], ["O", 0.7268, 0.6757, 0.7585], ["Sc", 0.5829, 0.5957, 0.7099], ["O", 0.5579, 0.6834, 0.8425], ["Sc", 0.4989, 0.0498, 0.8234], ["O", 0.472, 0.2596, 0.9476], ["O", 0.977, 0.6576, 0.7579], ["O", 0.3757, 0.6653, 0.6108], ["Sc", 0.7268, 0.0512, 0.7455], ["O", 0.9785, 0.2324, 0.5464], ["Sc", 0.7136, 0.0703, 0.6393], ["Sc", 0.5512, 0.5755, 0.5983], ["Sc", 0.1624, 0.2661, 0.6403], ["O", 0.2083, 0.2955, 0.7827], ["O", 0.0089, 0.9483, 0.5149], ["Sc", 0.0295, 0.5303, 0.7071], ["O", 0.3284, 0.7627, 0.7713], ["O", 0.1875, 0.2811, 0.873], ["Sc", 0.6977, 0.8114, 0.8114], ["O", 0.4212, 0.2774, 0.7287], ["Sc", 0.8662, 0.7895, 0.7227], ["O", 0.2584, 0.9507, 0.9492], ["Sc", 0.2883, 0.7542, 0.5606], ["Sc", 0.8175, 0.2825, 0.5744], ["Sc", 0.0068, 0.7378, 0.5281], ["Sc", 0.978, 0.0364, 0.6828], ["Sc", 0.2454, 0.5759, 0.9118], ["O", 0.2876, 0.4413, 0.9557], ["O", 0.4149, 0.2052, 0.8463], ["Sc", 0.0649, 0.7776, 0.6456], ["O", 0.1973, 0.7345, 0.5], ["Sc", 0.4354, 0.8789, 0.7365], ["O", 0.0902, 0.5434, 0.879], ["Sc", 0.6064, 0.1091, 0.5476], ["Sc", 0.3679, 0.6286, 0.8166], ["Sc", 0.1118, 0.4174, 0.826], ["Sc", 0.4779, 0.8462, 0.6303], ["Sc", 0.2868, 0.5359, 0.6474], ["O", 0.8518, 0.5792, 0.851], ["O", 0.964, 0.2875, 0.9478], ["O", 0.3983, 0.4866, 0.8735], ["O", 0.1682, 0.1317, 0.5956], ["Sc", 0.7932, 0.2934, 0.6845], ["O", 0.1306, 0.1209, 0.4735], ["O", 0.1762, 0.4093, 0.6923], ["O", 0.951, 0.324, 0.8534], ["O", 0.0865, 0.8123, 0.8282], ["Sc", 0.2408, 0.1412, 0.8226], ["O", 0.2315, 0.3216, 0.5067], ["Sc", 0.2146, 0.8938, 0.8887], ["O", 0.3358, 0.9044, 0.5892], ["O", 0.9043, 0.1771, 0.6434], ["Sc", 0.8339, 0.5663, 0.6213], ["O", 0.5831, 0.7615, 0.5827], ["O", 0.9898, 0.4196, 0.7695], ["O", 0.2179, 0.5478, 0.7892], ["O", 0.1304, 0.1524, 0.6974], ["O", 0.8734, 0.3836, 0.4735], ["O", 0.6798, 0.2725, 0.6252], ["O", 0.634, 0.1164, 0.984], ["O", 0.1246, 0.7223, 0.5842], ["Sc", 0.8725, 0.4401, 0.9024], ["O", 0.8817, 0.7133, 0.5767], ["Sc", 0.9775, 0.9697, 0.8222], ["O", 0.3751, 0.8702, 0.4729], ["Sc", 0.4794, 0.8148, 0.8875], ["O", 0.8115, 0.506, 0.9564], ["O", 0.3707, 0.9514, 0.8608], ["O", 0.9272, 0.4306, 0.5888], ["O", 0.7099, 0.2496, 0.5141], ["O", 0.7997, 0.9548, 0.6888], ["Sc", 0.1427, 0.748, 0.7579], ["Sc", 0.5885, 0.4939, 0.8468], ["Sc", 0.8445, 0.5382, 0.7856], ["O", 0.8354, 0.9136, 0.7782], ["O", 0.6408, 0.1537, 0.6991], ["O", 0.868, 0.0981, 0.8653], ["O", 0.5633, 0.0019, 0.4996], ["O", 0.7111, 0.4105, 0.7987], ["O", 0.3579, 0.049, 0.774], ["O", 0.8721, 0.1794, 0.7357], ["Sc", 0.7226, 0.7128, 0.544], ["O", 0.0213, 0.5477, 0.5031], ["O", 0.1181, 0.1303, 0.9772], ["Sc", 0.9939, 0.0636, 0.5733], ["O", 0.7063, 0.3694, 0.882], ["Sc", 0.5746, 0.3162, 0.7629], ["O", 0.784, 0.082, 0.5756], ["Sc", 0.5141, 0.3153, 0.6622], ["Sc", 0.3494, 0.084, 0.6008], ["O", 0.1163, 0.0388, 0.8699], ["O", 0.6272, 0.6244, 0.9886], ["O", 0.0719, 0.0969, 0.7888]]}, "definitions": "The barrier for holes is the channel's valence edge less the insulator's, and that for electrons is the insulator's conduction edge less the channel's. By our own rule, the glass's valence edge passes over one filled level for every 20 anions, which in oxides usually puts it 0.2 to 0.7 eV under the highest, and with nitrogen can put it further. Its conduction edge passes over up to as many empty levels that are spread over fewer than ten atoms.", "run_times": ["r²SCAN and HSE06 on the channel's crystal in our DFT code (8 atoms): 26 s on 16 vCPUs (Intel Xeon).", "melt, quench and vibrations of the glass with PET-MAD, 6 runs (105 atoms): 959 to 2,937 s each on 4 vCPUs (AMD EPYC, Intel Xeon).", "r²SCAN relaxation of the glass in our DFT code, 6 runs (105 atoms): 75 to 466 s each on 16 vCPUs (AMD EPYC, Intel Xeon).", "levels of the glass in our DFT code, once with HSE06 and twice with dielectric-dependent PBE0, 6 runs (105 atoms): 253 to 497 s each on 16 vCPUs (AMD EPYC).", "melt and quench of the insulator on the channel with PET-MAD, 10 runs (219 atoms): 608 to 1,279 s each on 16 vCPUs (AMD EPYC, Intel Xeon).", "r²SCAN relaxation of the stack in our DFT code, 10 runs (219 atoms): 92 to 233 s each on 16 vCPUs (AMD EPYC, Intel Xeon)."]}